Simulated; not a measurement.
{"formula": "Zr3TiMn8", "space_group": "P3m1", "property": "magnetic moments under pressure", "method": {"name": "r²SCAN, from cells of slightly less and more volume with the shape and atoms relaxed, at 0 K", "program": "dft", "known_error": "In our tests of r²SCAN on three strongly magnetic metals, the net moment's fall with pressure was within 12% of the measured one in two of them, but three times too small in YFe₂, and in 29 crystals whose d ln m/d ln V was 1 or more, another meta-GGA found no magnetic order in half, and typically differed by a factor of two in the rest."}, "notes": ["r²SCAN can give V, Cr or Mn moments that are too large, or that the real metal lacks, and may then make it far too soft. In one test, on ten metals in which a third or more of the atoms were of those elements and had at least 1 μB, three bulk moduli were 24 to 43% below the measured ones, and the rest within 18%.", "The remaining notes are on the crystal's structure and ground state.", "A non-collinear magnetic order, of which none was calculated, may be lower.", "r²SCAN can give a metal moments that are too large, or that the real one lacks, and can choose the wrong order.", "r²SCAN's large moments on Mn made several metals' volumes over 5% too large in our tests."], "caution": "The crystal's structure or ground state is in some doubt; see the notes after the results.", "values": {"log_moment_slope_with_log_volume": 1.31, "hydrostatic_bulk_modulus_GPa": 83.6}, "structure": {"cell": {"a": 5.185, "c": 8.28}, "sites": [["Zr", "1a", 0, 0, 0], ["Zr", "1a", 0, 0, 0.3666], ["Zr", "1b", "1/3", "2/3", 0.512], ["Ti", "1b", "1/3", "2/3", 0.8686], ["Mn", "1c", "2/3", "1/3", 0.4364], ["Mn", "1c", "2/3", "1/3", 0.9353], ["Mn", "3d", 0.4953, 0.5047, 0.1829], ["Mn", "3d", 0.8373, 0.1627, 0.69]], "relaxed_in": "r²SCAN", "starting_structure": "a calculated one from the Materials Project"}, "ground_state": {"method": "r²SCAN", "program": "dft", "energy_above_hull_meV_per_atom": 2, "magnetic_order": "antiferromagnetic"}, "notes_on_the_results": {"notes": ["With 2% less and more volume (steps of 0.02 in ln V), and the shape and atoms relaxed, in the same magnetic order, the pressure changes by +1.74 and −1.61 GPa, which is a bulk modulus of 83.6 GPa. Each 1% of volume changes a by 0.34% and c by 0.33%.", "The integral of the spin density's size, which is 2.51 μB per atom, changes by −2.67% when squeezed and by +2.56% when stretched, so d ln m/d ln V is 1.31.", "The remaining notes are on the crystal's structure and ground state.", "In its magnetic order, a distortion strains the crystal by up to 1.3% and shifts atoms by up to 0.10 Å, which is averaged out in the structure that is given."]}, "run_times": {"this_property": ["r²SCAN relaxation in a fixed cell, 7 runs (24 atoms, 216 k-points, spin-polarised): from 3.3 min (2 steps) to 10 min (5 steps) on 16 vCPUs (Intel Xeon), summing to 42 min."]}}